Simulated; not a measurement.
{"formula": "Sr3Rh3P", "space_group": "C2/m", "property": "plasma frequency and Fermi velocity", "method": {"name": "r²SCAN", "program": "The DFT code and BoltzTraP2 26.3.1", "known_error": "In our tests on 28 metals, its plasma frequencies missed the measured ones by 13% in the median and were mostly too high, most of all in the magnets Fe and FeSn, at 1.7 and 2.6 times the measured."}, "notes": ["BoltzTraP2 interpolated the bands from 1256 irreducible k-points. The sums over the Fermi surface are at 300 K, without spin–orbit coupling. The plasma frequency is Drude's, unscreened. All electrons are taken to have one mean free path λ, which isn't calculated. Correlations that make electrons heavier are left out."], "structure": {"cell": {"a": 11.19, "b": 4.373, "c": 14.829, "beta": 109.56}, "sites": [["Sr", "4i", 0.0152, 0, 0.3833], ["Sr", "4i", 0.1052, 0, 0.9257], ["Sr", "4i", 0.2392, 0, 0.2254], ["Rh", "4i", 0.292, 0, 0.4576], ["Rh", "4i", 0.4212, 0, 0.917], ["Rh", "4i", 0.4257, 0, 0.7481], ["P", "4i", 0.2645, 0, 0.6054]], "relaxed_in": "r²SCAN", "starting_structure": "a calculated one from the Alexandria database"}, "values": {"plasma_frequency_eV": 2.06, "rms_fermi_velocity_1e5_m_per_s": 2.88, "resistivity_times_mean_free_path_1e-16_ohm_m2": 36.0, "lowest_plasma_frequency_eV": 1.84, "highest_plasma_frequency_eV": 2.43, "resistivity_times_mean_free_path_along_best_axis_1e-16_ohm_m2": 28.1, "resistivity_times_mean_free_path_along_worst_axis_1e-16_ohm_m2": 42.9}, "ground_state": {"method": "r²SCAN", "program": "dft", "energy_above_hull_meV_per_atom": 35, "magnetic_order": "none"}, "notes_on_the_results": {"notes": ["The plasma frequency is 2.43 eV at 3° from the normal to the ab plane and 1.84 across that direction, with a root mean square of 2.06. On their own k-mesh, these sums have 0.48 states per eV and atom at the Fermi level.", "The resistivity times λ is 28.1 × 10⁻¹⁶ Ω m² at 2° from the normal to the ab plane, 40.8 along b and 42.9 at 2° from a, with a harmonic mean of 36.0."]}, "run_times": {"this_property": ["r²SCAN single point with band energies, 8 runs (14 atoms, 144 k-points): from 20 s (bands at 198 k-points) to 59 s (bands at 628 k-points) on 16 vCPUs (AMD EPYC), summing to 5.0 min.", "BoltzTraP2, band interpolation and Boltzmann transport, 4 runs (14 atoms): from 2 s (6 bands, 82 irreducible k-points) to 9 s (7 bands, 1,256 irreducible k-points) on 4 vCPUs (AMD EPYC), summing to 16 s.", "Together these used 81 vCPU-minutes."]}}